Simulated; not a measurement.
{"formula": "Cs2SiAs2", "space_group": "Ibam", "property": "electric field gradients and quadrupole couplings", "method": {"name": "r²SCAN+rVV10", "program": "dft", "known_error": "In our tests on 74 crystals, 83 quadrupole couplings of various elements lay typically 10% from the measured ones, and within 25% four times in five, though small ones can be far off."}, "notes": ["The gradients are for atoms at rest. Vzz is the tensor's principal value of largest size. A coupling is the size of eQVzz/h, for the isotope's tabulated quadrupole moment Q (Stone, IAEA, INDC(NDS)-0833, 2021).", "The remaining notes are on the crystal's structure and ground state.", "The gap in r²SCAN+rVV10 is typically 20 to 30% too narrow, by our tests."], "caution": "Some of these results are doubtful; see the notes after them.", "values": {"sites": {"Cs": {"Vzz_1e21_V_per_m2": -6.49, "asymmetry": 0.96, "isotope": "133Cs", "quadrupole_coupling_size_MHz": 0.538, "highest_NQR_line_MHz": 0.104}, "Si": {"Vzz_1e21_V_per_m2": 0.33, "asymmetry": 0.87}, "As": {"Vzz_1e21_V_per_m2": -16.3, "asymmetry": 0.97, "isotope": "75As", "quadrupole_coupling_size_MHz": 123, "highest_NQR_line_MHz": 70.2}}}, "structure": {"cell": {"a": 7.54, "b": 14.451, "c": 6.415}, "sites": [["Cs", "8j", 0.163, 0.3531, 0], ["Si", "4a", 0, 0, 0.25], ["As", "8j", 0.1564, 0.0911, 0]], "relaxed_in": "r²SCAN+rVV10", "starting_structure": "a measured one from the Crystallography Open Database"}, "ground_state": {"method": "r²SCAN+rVV10", "program": "dft", "energy_above_hull_meV_per_atom": 0, "magnetic_order": "none"}, "notes_on_the_results": {"notes": ["By Löwdin's projections, As's p orbital along the axis of Vzz holds 1.49 electrons, and the two across it 1.14 each on average. These counts move charge from anions to cations, so they compare only between sites with like neighbours, and to about 0.03 electron. In our tests such counts followed large changes of a gradient, but not always those of about 10%.", "Where the asymmetry is near 1, Vzz's sign and axis say little."]}, "run_times": {"this_property": ["r²SCAN+rVV10 single point with electric field gradients (10 atoms, 120 k-points): 20 s on 4 vCPUs (AMD EPYC).", "r²SCAN+rVV10 single point (10 atoms, 120 k-points): 26 s on 4 vCPUs (AMD EPYC).", "Together these used 3.1 vCPU-minutes."]}}